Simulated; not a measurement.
{"formula": "K2Sn2O3", "space_group": "I2_13", "property": "Seebeck coefficient against doping and temperature", "of": {"carriers": "electrons"}, "method": {"name": "Boltzmann equation at a constant relaxation time, on r²SCAN's bands with spin–orbit coupling", "program": "The DFT code and BoltzTraP2 26.3.1", "known_error": "In our only tests with gaps over 1 eV in r²SCAN, on three oxides and TiCoSb, whose gaps reach 2.2 eV, it fell short of all 14 measured coefficients, typically by a third."}, "notes": ["BoltzTraP2 interpolated the bands from 109 k-points that symmetry leaves distinct, and misses further points near the edges by about 1 meV.", "Each mass is that of one parabolic band with as many electrons and the same conductivity or Seebeck coefficient.", "While one sign of carrier conducts, the coefficient depends on how the relaxation time changes with energy, and not on its length. The second set of values has scattering in proportion to the density of states, which in doped crystals missed measurements by more, nearly always falling short, and sometimes had the wrong sign.", "Doping only moves the Fermi level in the static crystal's bands, which is crude at 10²¹ per cm³. Phonon drag and polarons are left out, and whether the crystal can be so doped or so heated isn't calculated.", "The remaining notes are on the crystal's structure and ground state.", "The gap in r²SCAN is typically 20 to 30% too narrow, by our tests."], "values": {"net_doping_per_cm3": [1e+18, 1e+19, 1e+20, 1e+21], "seebeck_coefficient_microvolt_per_K": {"300 K": [-507, -310, -132, -62], "600 K": [-617, -420, -235, -112], "900 K": [-694, -497, -306, -147]}, "seebeck_coefficient_with_scattering_by_density_of_states_microvolt_per_K": {"300 K": [-468, -270, -86, -16], "600 K": [-538, -340, -149, -37], "900 K": [-592, -397, -205, -72]}, "conductivity_over_relaxation_time_1e18_per_ohm_m_s": {"300 K": [0.026, 0.27, 2.9, 29], "600 K": [0.028, 0.28, 2.9, 27], "900 K": [0.028, 0.28, 2.8, 26]}, "undoped_seebeck_coefficient_microvolt_per_K": {"900 K": 403}, "undoped_seebeck_coefficient_with_scattering_by_density_of_states_microvolt_per_K": {"900 K": 766}, "undoped_conductivity_over_relaxation_time_1e18_per_ohm_m_s": {"900 K": 0.00087}, "undoped_carriers_of_each_sign_per_cm3": {"900 K": 7700000000000000.0}, "fermi_level_above_the_conduction_band_bottom_eV": {"300 K": [-0.09, -0.03, 0.06, 0.26], "600 K": [-0.23, -0.11, 0.03, 0.24], "900 K": [-0.41, -0.23, -0.04, 0.21]}, "conductivity_mass_in_electron_masses": {"300 K": [1.1, 1.1, 0.97, 0.98], "600 K": [1.0, 1.0, 0.98, 1.0], "900 K": [1.0, 1.0, 1.0, 1.1]}, "seebeck_mass_in_electron_masses": {"300 K": [1.1, 1.1, 1.1, 2.1], "600 K": [1.3, 1.3, 1.4, 2.1], "900 K": [1.6, 1.6, 1.7, 2.0]}, "highest_power_factor_over_relaxation_time_1e10_W_per_m_K2_s": {"300 K": 11, "600 K": 34, "900 K": 56}, "doping_at_that_power_factor_per_cm3": {"300 K": 1e+21, "600 K": 1e+21, "900 K": 1e+21}, "seebeck_coefficient_at_that_power_factor_microvolt_per_K": {"300 K": -62, "600 K": -112, "900 K": -147}, "with_a_coefficient_of_at_least_100_microvolt_per_K": {"highest_power_factor_over_relaxation_time_1e10_W_per_m_K2_s": {"300 K": 5.4}, "doping_at_that_power_factor_per_cm3": {"300 K": 2e+20}, "seebeck_coefficient_at_that_power_factor_microvolt_per_K": {"300 K": -101}}, "gap_of_these_bands_eV": 1.4}, "structure": {"cell": {"a": 8.362}, "sites": [["K", "8a", 0.0093, 0.0093, 0.0093], ["Sn", "8a", 0.2449, 0.2449, 0.2449], ["O", "12b", 0.2668, 0, 0.25]], "relaxed_in": "r²SCAN", "starting_structure": "a calculated one from the Materials Project"}, "ground_state": {"method": "r²SCAN", "program": "dft", "energy_above_hull_meV_per_atom": 0, "magnetic_order": "none"}, "notes_on_the_results": {"notes": ["The bands have a gap of 1.40 eV, against a gap of 1.50 eV without spin–orbit coupling.", "Within 0.3 eV of their bottom, the conduction bands have minima at a point near k = (0.93, 0, 0) (one valley, in one spin–orbit branch), at a point near k = (0.92, 0, 0.02) (one valley, in one spin–orbit branch, 0.19 eV higher) and at H (one valley, 0.22 eV higher). Here k is in the reciprocal axes of the conventional cell. Valleys with a barrier of under 15 meV between them count as one. Where the coupling parts the spins, a valley that is named for a point may lie beside it.", "The undoped values hang on the gap, and the coefficient above all on the assumption that electrons and holes have the same relaxation time. At 900 K they hold only for a perfect crystal, since a real one's defects can outnumber so few carriers. At 300 and 600 K the gap is too wide for the sums to give them.", "The highest power factor is sought among the dopings of 10¹⁷ to 10²¹ per cm³ that give the coefficient the carriers' own sign, and leave the Fermi level within 0.5 eV of the gap. At 300, 600 and 900 K it is still rising at one of those limits. At 300 K its coefficient is under 100 μV/K in size, so the carriers' own conduction of heat would leave a poor thermoelectric."]}, "run_times": {"this_property": ["r²SCAN+SOC single point with band energies, 3 runs (14 atoms, 32 k-points): from 15 s (bands at 11 k-points) to 65 s (bands at 61 k-points) on 16 vCPUs (Intel Xeon), summing to 2.1 min.", "r²SCAN+SOC single point with band energies (14 atoms, 32 k-points, bands at 2 k-points): 37 s on 4 vCPUs (Intel Xeon).", "BoltzTraP2, band interpolation and Boltzmann transport (14 atoms, 12 bands, 109 irreducible k-points): 5 s on 4 vCPUs (AMD EPYC).", "BoltzTraP2, band interpolation and search for valleys (14 atoms, 12 bands, 109 irreducible k-points): 5 s on 4 vCPUs (AMD EPYC).", "Together these used 36 vCPU-minutes."]}}